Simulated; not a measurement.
{"formula": "Ca3Al2Si3O12", "space_group": "Ia-3d", "property": "sound speeds, the Debye temperature, and rough estimates of the thermal conductivity", "method": {"name": "Christoffel's equation for sound, starting from the crystal as relaxed in BLYP", "program": "dft", "run_in": "BLYP", "by_quantity": ["Debye temperature, longitudinal speed of sound, transverse speed of sound: BLYP, from the elastic constants"], "in_general": "The elastic constants, from strained cells in the ground state's own method, give the speeds and the Debye temperature. Cahill's model gives the conductivity of a glass, and Slack's formula a rough one for the crystal, with no scattering calculated and the anharmonicity guessed from Poisson's ratio. In our test on 51 measured crystals, with r²SCAN's elastic constants, Slack's was typically off by a factor of 2.6, either way. The ground state's own program gives the stresses. Our own scripts fit the elastic constants to them, and apply the published formulas."}, "values": {"longitudinal_sound_speed_of_a_polycrystal_in_km/s": 8.93, "shear_sound_speed_of_a_polycrystal_in_km/s": 5.26, "Debye_mean_of_the_sound_speeds_in_km/s": 5.83, "highest_sound_speed_in_any_direction_in_km/s": 9.0, "lowest_sound_speed_in_any_direction_in_km/s": 5.21, "acoustic_impedance_of_a_polycrystal_in_MRayl": 30.6, "Debye_temperature_from_the_elastic_constants_in_K": 782, "least_lattice_thermal_conductivity_at_300_K_by_Cahill's_model_in_W/(m_K)": 1.54, "lattice_thermal_conductivity_at_300_K_by_Slack's_formula_in_W/(m_K)": 6.8}, "structure": {"cell": {"a": 12.045}, "sites": [["Ca", "24c", 0.125, 0, 0.25], ["Al", "16a", 0, 0, 0], ["Si", "24d", 0.375, 0, 0.25], ["O", "96h", 0.0381, 0.044, 0.6516]], "relaxed_in": "BLYP", "starting_structure": "a measured one from the Crystallography Open Database"}, "notes_on_the_results": {"notes": ["Sound, from the elastic constants by the DFT code's BLYP: in a polycrystal 8.93 km/s lengthwise and 5.26 in shear, from a bulk modulus of 147 GPa, a shear modulus of 94.7 GPa and a density of 3.42 g/cm³. Its acoustic impedance is 30.6 MRayl.", "The three waves' speeds in km/s are 9.00, 5.21 and 5.21 along a. Over all directions they range from 5.21 to 9.00.", "Debye temperature: 782 K, from a mean speed of 5.83 km/s, which is over the single crystal's directions and weights the slowest waves most.", "Cahill's model gives 1.54 W/(m K) at 300 K for the conductivity that its lattice would have as a glass, which is roughly the least that it could have.", "Slack's formula gives 6.8 W/(m K) at 300 K, for 80 atoms in the primitive cell and a Grüneisen parameter of 1.43, which is only guessed from Poisson's ratio, 0.23. No scattering of phonons was calculated."]}, "run_times": {"this_calculation": ["BLYP relaxation in a fixed cell for the elastic constants, 3 runs (80 atoms, 3×3×3 k-mesh): from 17 s (3 steps) to 44 s (5 steps) on 16 vCPUs, summing to 1.8 min."]}}